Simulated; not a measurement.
{"formula": "La5InSi2", "space_group": "I4/mcm", "property": "orbital make-up of the electronic states", "method": {"name": "r²SCAN, with Löwdin's projections of the states", "program": "our DFT code", "known_error": "In our tests on 61 crystals, our DFT code and VASP agreed within 0.05 eV on a centre and 1 point on a share nine times in ten, but another choice of orbitals often changes a share by 10 to 60% of itself, and typically moves a centre by 0.1 eV, or by 0.3 for an early metal's d and 0.7 for a metal's p."}, "notes": ["Our DFT code projects the states on free atoms' orbitals, made orthogonal by Löwdin's method, and our own script averages over energy, so counts and shares are approximate."], "caution": "The crystal's structure or ground state is in some doubt; see the notes after the results.", "structure": {"cell": {"a": 8.13, "c": 14.809}, "sites": [["La", "4c", 0, 0, 0], ["La", "16l", 0.1775, 0.6775, 0.1396], ["In", "4a", 0, 0, 0.25], ["Si", "8h", 0.3875, 0.8875, 0]], "relaxed_in": "r²SCAN", "starting_structure": "a calculated one from the Alexandria database"}, "values": {"filled_shells": null, "shares_at_the_fermi_level_percent": null}, "ground_state": {"method": "r²SCAN", "program": "our DFT code", "energy_above_hull_meV_per_atom": 0, "magnetic_order": "ferromagnetic", "kind_of_order_is_decided_in_this_method": false}, "notes_on_the_results": {"notes": ["A run for this analysis departs from the ground state's: a moment differs by 0.22 μB. So one of the two isn't converged, or they are in different states. For that reason its figures, which follow, don't count as the crystal's values. Filled states per atom, of the shells that this analysis covers, with their centre, and in brackets their mean energies around the 10% and the 90% mark: La 5d, 2.1 electrons at −1.48 eV (−4.95 to −0.25); La 4f, 0.1 electrons at −1.15 eV (−3.69 to −0.22); In 5s, 1.2 electrons at −5.36 eV (−5.55 to −4.50); In 5p, 2.3 electrons at −1.16 eV (−2.30 to −0.57); Si 3p, 2.8 electrons at −2.08 eV (−3.64 to −0.85). Energies are from the Fermi level, and states are counted down to −12 eV, or −17 for La 5d, In 5s, In 5p and Si 3p. A shell may have gaps between its marks, and a little weight in a distant band can pull either one far out. The d shell of La is wide enough to take in part of its neighbours' states, so its count can be too high. The f shell of La is empty in the free atom, so what is counted in it is mixed in from other states, and depends much on the projection.", "A run for this analysis departs from the ground state's: a moment differs by 0.22 μB. So one of the two isn't converged, or they are in different states. For that reason its figures, which follow, don't count as the crystal's values. States at the Fermi level, per eV and per atom of each element: La 5d 1.079, La 4f 0.076, In 5s 0.022, In 5p 0.254 and Si 3p 0.129. So the states there are 80% La 5d, 6% La 4f, 4% In 5p, 4% Si 3p and 6% in other orbitals. The d shell of La is wide enough to take in part of its neighbours' states, so its share can be too high. The f shell of La is empty in the free atom, so its share depends much on the projection. All the states, of both spins, per eV and atom: 0.842 at the Fermi level. Below it they average 0.690 over 0.3 eV and 0.916 over 1.5 eV, and above it 1.469 and 1.175. Within 1.5 eV of the Fermi level, and averaged over about 0.1 eV, that density is highest (1.92) at the upper end of that range. It is lowest (0.70) at −0.25 eV.", "The remaining notes are on the crystal's structure and ground state.", "DFT often gives a metal weak moments that the real one lacks, so this one's may not be real."]}, "run_times": {"this_property": ["Our DFT code, r²SCAN single point with density of states, 4 runs (16 atoms, 9×9×9 k-mesh for the density of states, spin-polarised): from 2.0 min (5×5×5 k-mesh) to 5.5 min (8×8×8 k-mesh) on 16 vCPUs (AMD EPYC), summing to 13 min."]}}